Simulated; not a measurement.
{"formula": "BaCoOS", "space_group": "Cmcm", "property": "orbital make-up of the electronic states", "method": {"name": "r²SCAN, with Löwdin's projections of the states", "program": "our DFT code", "known_error": "In our tests on 61 crystals, our DFT code and VASP agreed within 0.05 eV on a centre and 1 point on a share nine times in ten, but another choice of orbitals often changes a share by 10 to 60% of itself, and typically moves a centre by 0.1 eV, or by 0.3 for an early metal's d and 0.7 for a metal's p."}, "notes": ["Our DFT code projects the states on free atoms' orbitals, made orthogonal by Löwdin's method, and our own script averages over energy, so counts and shares are approximate.", "A shell's centre is the mean energy of the middle 80% of its filled states, over all its element's atoms, and its marks are the means around their 10% and 90% points. Its count includes its share of the bonds, so a formally empty shell has one too.", "What a shell has below the lowest energy that is counted, as in the 2s bands of N, O and F, is left out, so its count can be short.", "Energies are from the valence-band top, and states are counted down to −12 eV, or −17 for Ba 5p. A shell may have gaps between its marks, so its centre is a mean and needn't be a level. Weight in a distant band can pull a mark far out, and the centre too.", "The shares of the highest filled and the lowest empty state are means over any states that are degenerate with them. Those within 0.3 eV can differ, since a flatter band nearby can outweigh that state.", "The rest of the states lies in shells that aren't named, such as most elements' outer s, or in no orbital, as between the atoms. Most metals' empty p shells aren't projected on, so their neighbours' counts and shares take in part of that weight.", "The empty d shell of Ba is projected on for the shares, and not for the counts.", "The d shell of Ba is wide enough to take in part of the neighbours' states, so its weight in the filled states can be too high.", "These states are calculated without spin–orbit coupling, which would split Ba 5p.", "The remaining notes are on the crystal's structure and ground state.", "r²SCAN can choose the wrong magnetic order, or give one to a crystal that really has none.", "r²SCAN puts the magnetic metals Cr, Fe and Co too low in energy beside many of their compounds, so this crystal's energy above the hull may be too high."], "caution": "The crystal's structure or ground state is in some doubt; see the notes after the results.", "structure": {"cell": {"a": 3.961, "b": 12.708, "c": 6.089}, "sites": [["Ba", "4c", 0, 0.386, 0.25], ["Co", "4c", 0, 0.0939, 0.25], ["O", "4a", 0, 0, 0], ["S", "4c", 0, 0.6874, 0.25]], "relaxed_in": "r²SCAN", "starting_structure": "a calculated one from the Materials Project"}, "values": {"filled_shells": {"Ba 5p": {"electrons_per_atom": 5.9, "centre_eV": -12.64, "lower_mark_eV": -13.4, "upper_mark_eV": -11.6}, "Co 3d": {"electrons_per_atom": 7.4, "centre_eV": -2.47, "lower_mark_eV": -4.9, "upper_mark_eV": -0.3}, "O 2p": {"electrons_per_atom": 5.2, "centre_eV": -3.71, "lower_mark_eV": -5.7, "upper_mark_eV": -1.3}, "S 3p": {"electrons_per_atom": 5.1, "centre_eV": -2.96, "lower_mark_eV": -4.6, "upper_mark_eV": -1.1}}, "shares_within_0.3_eV_of_the_valence_band_top_percent": {"Co 3d": 69, "S 3p": 14, "O 2p": 14, "Ba 5d": 2, "the rest": 2}, "shares_within_0.3_eV_of_the_conduction_band_bottom_percent": {"Co 3d": 72, "Ba 5d": 11, "O 2p": 6, "S 3p": 4, "the rest": 7}, "shares_of_the_highest_filled_state_percent": {"Co 3d": 62, "S 3p": 22, "O 2p": 13, "Ba 5d": 2, "the rest": 1}, "shares_of_the_lowest_empty_state_percent": {"Co 3d": 72, "Ba 5d": 14, "O 2p": 6, "S 3p": 2, "the rest": 6}}, "ground_state": {"method": "r²SCAN", "program": "our DFT code", "energy_above_hull_meV_per_atom": 15, "magnetic_order": "antiferromagnetic"}, "notes_on_the_results": {"notes": ["The highest energy at which Ba 5p holds most of the states is −11.57 eV, and the next band begins 5.40 eV above that.", "The remaining notes are on the crystal's structure and ground state.", "Without a U, the gap in r²SCAN of a compound with moments on an open d shell can be several times too narrow."]}, "run_times": {"this_property": ["Our DFT code, r²SCAN single point with density of states, 2 runs (16 atoms, 4×4×4 k-mesh, 648-point k-mesh for the density of states, spin-polarised): 48 s each on 16 vCPUs (AMD EPYC).", "Of these, the runs added for the analysis of the shells (methods run: r²SCAN) used 13 vCPU-minutes.", "Of these, the runs added for the analysis of the band edges (methods run: r²SCAN) used 13 vCPU-minutes.", "A calculation may also rest on runs that weren't added for it."]}}